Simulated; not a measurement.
{"formula": "TbBe3P3", "space_group": "R-3", "property": "refractive index and optical absorption", "method": {"name": "r²SCAN by independent particles, moved to HSE06's gap, without excitons, local fields, phonons or spin–orbit coupling", "program": "our DFT code", "known_error": "We have no test with 4f electrons held in the core, and in our tests on 54 other crystals with direct gaps over 1.2 eV, it missed the refractive index measured below the gap by 3% on average."}, "notes": ["The 4f electrons of Tb are held in the core, so every transition from or to them is missing, and the real crystal can absorb light below these onsets.", "The onsets share the error of HSE06's gap. In our tests on six semiconductors with 4f electrons in the core, HSE06's gap was narrower than the measured one, mostly an edge of absorption, by 0.35 eV on average and by up to 0.6.", "The remaining notes are on the crystal's structure and ground state.", "Tb is calculated as trivalent, with its 4f electrons held in the core, so their moment and levels are left out. Its PAW file is pslibrary's, regenerated with an added f projector that was set by agreement with VASP."], "caution": "The crystal's structure or ground state is in some doubt; see the notes after the results.", "values": {"refractive_index_at_long_wavelengths": 3.3, "electronic_permittivity": 10.9, "refractive_index_at_589_nm": 4.31, "refractive_index_at_589_nm_by_polarisation": {"across c": 4.06, "along c": 4.8}, "birefringence_at_long_wavelengths": 0.355, "birefringence_at_589_nm": 0.742, "abbe_number": null, "onset_of_direct_absorption_at_1_per_μm_eV": 1.68, "onset_above_band_gap_eV": 0.88, "onset_of_direct_absorption_at_10_per_μm_eV": 2.14, "direct_absorption_at_589_nm_per_μm": 8.3, "efficiency_of_an_ideal_solar_cell_0.5_μm_thick_by_direct_absorption_percent": 11.0}, "structure": {"cell": {"a": 6.399, "c": 19.365}, "sites": [["Tb", "6c", 0, 0, 0.1663], ["Be", "18f", -0.0007, 0.3308, 0.9583], ["P", "18f", 0.0007, 0.3312, 0.4072]], "relaxed_in": "r²SCAN", "starting_structure": "a guess, made by putting other elements into another crystal's structure, and relaxing or resizing it with learned potentials"}, "ground_state": {"method": "r²SCAN", "program": "our DFT code", "energy_above_hull_meV_per_atom": 0, "magnetic_order_without_4f_moments": "none"}, "notes_on_the_results": {"notes": ["Every transition is moved up by 0.34 eV, which makes the least direct gap 1.53 eV, as in HSE06. The band gap in HSE06 is 0.80 eV, and without phonons nothing is absorbed between the two.", "The transition across r²SCAN's least direct gap, at Γ, is weak: its Kane energy 2|p|²/m is 0.85 eV, as a mean over polarisations (1.3 across c and 0.00 along c). That is summed over the 2 transitions within about 0.03 eV of the lowest. The first transition at that point whose mean Kane energy is 1 eV or more lies 0.18 eV higher.", "The polarisations' onsets lie close together: their spread, from where one reaches 1 per μm to where all do, is 0.04 eV.", "Up to 9 eV, the mean ε₂, smoothed by 0.1 eV, has peaks of 12 at 2.4 eV, 13 at 4.3 eV and 13 at 6.4 eV.", "Light of 589 nm lies above the direct gap, so the index there is the real part of a complex one, which we haven't tested and which can change fast with the wavelength. The mean index doesn't rise from 656 nm to 486, where it is 4.00 and 3.70, so it has no Abbe number.", "Sunlight (AM1.5G) offers 54.7 mA/cm² above the band gap of 0.80 eV, of which a film 500 nm thick on a mirror, with no reflection at its front, absorbs 24.3 by direct transitions. With only the radiative loss of a perfect absorber with that gap, a film's efficiency would be 11.0%. With so indirect a gap a real film also absorbs with a phonon's help, as silicon does, and could be far more efficient.", "The remaining notes are on the crystal's structure and ground state.", "Learned potentials relaxed some other structures of this formula and put them higher, and DFT didn't calculate them, so one may still be lower.", "In r²SCAN, a gap as narrow as this crystal's is often half the real one, or less."]}, "run_times": {"this_property": ["Our DFT code, HSE06 single point with band energies (14 atoms, 81 k-points, bands at 3 k-points): 9.1 min on 16 vCPUs (Intel Xeon).", "Our DFT code, r²SCAN single point with independent-particle optics (14 atoms, 196 k-points, 89 bands, k·p interpolation between the k-points): 89 s on 4 vCPUs (Intel Xeon).", "Our DFT code, r²SCAN single point with independent-particle optics (14 atoms, 196 k-points, 1 k-point for the optics, 30 empty bands): 27 s on 4 vCPUs (Intel Xeon).", "Together these used 2.6 vCPU-hours."]}}